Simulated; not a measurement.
{"formula": "Li2Te", "space_group": "Fm-3m", "property": "relaxed structure and ground state", "method": {"name": "PBE", "program": "dft", "in_general": "The crystal is relaxed with density functional theory in a plane-wave PAW code, using PBE, a GGA functional, with spin. DFT starts from a learned potential's guess (PET-MAD or PET-OMat) where that lies near the starting structure, and from the starting structure too where the guess goes far. A few collinear magnetic orders are tried wherever a moment survives, and the relaxation keeps the starting symmetry unless such an order lowers it. All this is at 0 K, for perfectly ordered crystals, without zero-point energy, spin–orbit coupling, a Hubbard U or long-range dispersion forces.", "caveats": ["Spin–orbit coupling, which is left out, may narrow this gap. In our tests on 257 tellurides, pooled over methods from PBE and r²SCAN to hybrids and G₀W₀, it took 0.2 eV off the gap in the median, and up to 0.6."]}, "values": {"volume_Å3_per_atom": 23.06, "density_g_per_cm3": 3.4, "formation_energy_eV_per_atom": -1.046, "band_gap_eV": 2.51, "least_direct_gap_eV": 3.15, "magnetic_order": "none"}, "structure": {"cell": {"a": 6.517}, "sites": [["Li", "8c", 0.25, 0.25, 0.25], ["Te", "4a", 0, 0, 0]], "relaxed_in": "PBE", "starting_structure": "a measured one from the Crystallography Open Database", "before_relaxation": {"space_group": "Fm-3m", "cell": {"a": 6.504}, "sites": [["Li", "8c", 0.25, 0.25, 0.25], ["Te", "4a", 0, 0, 0]]}}, "measured": ["Measured at an unlisted temperature: a = 6.504 Å (Zintl et al., Zeitschrift für Elektrochemie und angewandte physikalische Chemie 40, 588, 1934; COD 1010875). Cells that old were often given in kX units, and so may be 0.2% too short. The relaxed volume is 0.6% larger."], "notes_on_the_results": {"notes": ["Relaxed Li₂Te: space group Fm-3m, 3 atoms in the primitive cell, 23.06 Å³ per atom, 3.40 g/cm³", "Neighbours: Li has 4 Te at 2.82 Å [LiTe₄ tetrahedron]. Te has 8 Li at 2.82 Å [TeLi₈ cube]. The shortest Li–Li distance is 3.26 Å.", "Formation energy: −1.046 eV per atom, from bcc Li (space group Im-3m) and trigonal Te (space group P3_121).", "Magnetism: no moments survive from a start with parallel spins.", "Band gap (PBE): 2.51 eV, indirect, from Γ to X. The least direct gap is 3.15 eV, at Γ. Spin–orbit coupling, which is left out, may narrow this gap. In our tests on 257 tellurides, pooled over methods from PBE and r²SCAN to hybrids and G₀W₀, it took 0.2 eV off the gap in the median, and up to 0.6."]}, "run_times": {"this_calculation": ["PBE single point, 2 runs (3 atoms): 4 s (5×5×5 k-mesh, spin-polarised) and 4 s (8×8×8 k-mesh) on 4 vCPUs (AMD EPYC).", "PBE relaxation (3 atoms, 5×5×5 k-mesh, 4 steps): 5 s on 4 vCPUs (AMD EPYC).", "PBE single point with band energies, 3 runs (3 atoms, 5×5×5 k-mesh): from 3 s (bands at 11 k-points) to 4 s (bands at 6 k-points) on 4 vCPUs (AMD EPYC), summing to 11 s.", "Together these used 96 vCPU-seconds."]}}